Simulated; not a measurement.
{"formula": "Ca4ScSn3", "space_group": "I4/mcm", "property": "electric field gradients and quadrupole couplings", "method": {"name": "r²SCAN", "program": "dft", "known_error": "In our tests on 74 crystals, 83 quadrupole couplings of various elements lay typically 10% from the measured ones, and within 25% four times in five, though small ones can be far off."}, "notes": ["The gradients are for atoms at rest. Vzz is the tensor's principal value of largest size. A coupling is the size of eQVzz/h, for the isotope's tabulated quadrupole moment Q (Stone, IAEA, INDC(NDS)-0833, 2021). A site's number counts its element's sites in the structure's order.", "Spin–orbit coupling is left out, which can move the gradients at and beside Sn. In our tests it moved some heavy elements' by next to nothing, and Bi's in Bi₂Se₃ by over half."], "caution": "Some of these results are doubtful; see the notes after them.", "values": {"sites": {"Ca": {"Vzz_1e21_V_per_m2": -1.01, "asymmetry": 0.76, "isotope": "43Ca", "quadrupole_coupling_size_MHz": 0.992, "highest_NQR_line_MHz": 0.199}, "Sc": {"Vzz_1e21_V_per_m2": -0.68, "asymmetry": 0.0, "Vzz_axis": "along c (towards a neighbouring Sc)", "isotope": "45Sc", "quadrupole_coupling_size_MHz": 3.6, "highest_NQR_line_MHz": 0.771}, "Sn1": {"Vzz_1e21_V_per_m2": 28.7, "asymmetry": 0.0}, "Sn2": {"Vzz_1e21_V_per_m2": -5.35, "asymmetry": 0.19}}}, "structure": {"cell": {"a": 12.215, "c": 6.265}, "sites": [["Ca", "16k", 0.0854, 0.2139, 0], ["Sc", "4b", 0, 0.5, 0.25], ["Sn", "4a", 0, 0, 0.25], ["Sn", "8h", 0.1461, 0.6461, 0]], "relaxed_in": "r²SCAN", "starting_structure": "a guess, made by putting other elements into another crystal's structure, and relaxing or resizing it with learned potentials"}, "ground_state": {"method": "r²SCAN", "program": "dft", "energy_above_hull_meV_per_atom": 0, "magnetic_order": "none"}, "notes_on_the_results": {"notes": ["At Ca, Sn1 and Sn2, a coarser mesh of k-points may change the gradient by up to a quarter, or by 0.04 × 10²¹ V/m² where it is small."]}, "run_times": {"this_property": ["r²SCAN single point with electric field gradients (16 atoms, 500 k-points): 20 s on 16 vCPUs (AMD EPYC).", "r²SCAN single point with electric field gradients (16 atoms, 180 k-points): 34 s on 4 vCPUs (AMD EPYC).", "Together these used 7.6 vCPU-minutes."]}}